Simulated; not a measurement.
{"formula": "AlVO4", "space_group": "I-4", "property": "surface energy and band edges", "of": {"face": "(1 0 3)", "terminations": ["half a plane of O, with half a plane of O at 0.21 Å and V at 0.99 Å beneath it as cut", "half a plane of O, with half a plane of O at 0.14 Å and Al at 1.01 Å beneath it as cut"]}, "method": {"name": "r²SCAN on a slab", "program": "dft"}, "notes": ["The cut isn't flat, but goes round some atoms.", "The cut breaks 4.9 Al–O (1.75 Å) and 1.0 V–O (1.70 Å) bonds per nm², for the two new faces together.", "The slab's two sides differ, so its energy and stress are their means, and any pair of numbers is in the order of the terminations.", "The slab is bare and stoichiometric. A learned potential (PET-OMat) chose its cut.", "The remaining notes are on the crystal's structure and ground state.", "In our tests on thirteen oxides of pentavalent V, the gap in r²SCAN was from 13% narrower than the measured one to 30% wider, and more often wider."], "caution": "Some of these results are doubtful; see the notes after them.", "values": {"mean_surface_energy_J_per_m2": null, "ionisation_energy_eV": null, "electron_affinity_eV": null}, "structure": {"cell": {"a": 5.547, "c": 7.937}, "sites": [["Al", "2a", 0, 0, 0], ["V", "2c", 0, 0.5, 0.25], ["O", "8g", 0.0438, 0.2536, 0.1267]], "relaxed_in": "r²SCAN", "starting_structure": "a calculated one from the Open Quantum Materials Database", "slab": {"atoms": 96, "thickness_A": 19.1, "surface_cell": {"a": 9.63, "b": 11.09, "gamma": 73.3}}}, "ground_state": {"method": "r²SCAN", "program": "dft", "energy_above_hull_meV_per_atom": 40, "magnetic_order": "none"}, "notes_on_the_results": {"notes": ["As cut, the slab has an electric field inside, from a polar cut or from charge that passes between its sides, and it wasn't relaxed. Another termination of this face needn't have one. Such a field tilts a slab's levels, and makes its energy depend on its thickness. So its figures are unreliable, and none is given as a value.", "The remaining notes are on the crystal's structure and ground state.", "The crystal's relaxation moved far from the starting structure.", "The crystal lies 40 meV per atom above another structure of this formula, one from the Materials Project in space group P-1."], "on_the_method": {"known_error": "None applies, since it gives no value."}}, "run_times": {"this_property": ["The learned potential PET-OMat, first guess at the structure, which DFT may not use (6 atoms): 14 s on 4 vCPUs (AMD EPYC).", "The learned potential PET-OMat, screening and relaxations of candidate slabs, 5 runs (at most 128 atoms): from 65 s (1 face) to 8.6 min (12 faces) on 16 vCPUs, summing to 17 min.", "r²SCAN single point, 14 runs: from 15 s (42 atoms, 12 k-points, cell with vacuum) to 7.2 min (96 atoms, 30 k-points, cell with vacuum) on 16 vCPUs, summing to 22 min.", "r²SCAN single point, 10 runs: from 9 s (12 atoms, 66 k-points) to 1.7 min (6 atoms, 1,500 k-points) on 4 vCPUs (Intel Xeon), summing to 5.7 min.", "r²SCAN relaxation in a fixed cell, 6 runs (9 k-points, cell with vacuum): from 37 s (42 atoms, 6 steps) to 2.0 min (48 atoms, 11 steps) on 16 vCPUs (Intel Xeon), summing to 7.1 min.", "r²SCAN single point with band energies, 3 runs (cell with vacuum): from 64 s (42 atoms, 12 k-points, bands at 22 k-points) to 1.9 min (42 atoms, 12 k-points, bands at 29 k-points) on 16 vCPUs (Intel Xeon), summing to 4.6 min.", "r²SCAN single point with band energies (6 atoms, 4×4×4 k-mesh, bands at 1 k-point): 7 s on 4 vCPUs (Intel Xeon).", "HSE06 single point with band energies (6 atoms, 4×4×4 k-mesh, bands at 1 k-point): 14 s on 16 vCPUs (AMD EPYC).", "HSE06 single point, 2 runs (30 atoms, 6 k-points, cell with vacuum): 84 to 91 s each on 16 vCPUs (Intel Xeon).", "Together these used 15 vCPU-hours.", "These runs were for 6 cuts of its faces together."]}}